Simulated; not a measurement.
{"formula": "TaNb4Sb4", "space_group": "I4/m", "property": "Bader charges", "method": {"name": "r²SCAN, with Bader's analysis of the density", "program": "our DFT code", "known_error": "In our tests on over 100 crystals, our DFT code's and VASP's mean charges of an element differed by 0.01 e in the median, and by about 0.3 e at most, in perchlorates, where our DFT code's match a calculation with all the electrons."}, "notes": ["A Bader charge is not an oxidation state: in a salt it's usually smaller, and in an alloy it also counts how the atoms share the space.", "Our own script averages the atoms' charges, and gives any maximum of the density on a bond between two like atoms of a non-metal or metalloid to those atoms.", "Electrons between the atoms, as in an electride, count as an atom's unless the density has a maximum there.", "The values leave out spin–orbit coupling."], "values": {"mean_charges_e": {"Ta": 0.33, "Nb": 0.7, "Sb": -0.78}, "mean_basin_volumes_Å3": {"Ta": 18.0, "Nb": 16.5, "Sb": 27.0}}, "structure": {"cell": {"a": 10.377, "c": 3.571}, "sites": [["Ta", "2a", 0, 0, 0], ["Nb", "8h", 0.3113, 0.3727, 0], ["Sb", "8h", 0.0538, 0.2917, 0]], "relaxed_in": "r²SCAN", "starting_structure": "a calculated one, made by putting other elements into a structure from the Materials Project or the Crystallography Open Database and relaxing it with the learned potential PET-OMat"}, "ground_state": {"method": "r²SCAN", "program": "our DFT code", "energy_above_hull_meV_per_atom": 0, "magnetic_order": "none"}, "run_times": {"this_property": ["Our DFT code, r²SCAN single point with Bader charges (9 atoms, 648 k-points): 16 s on 16 vCPUs (AMD EPYC)."]}}